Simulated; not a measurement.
{"formula": "K3Ca(AsO4)2", "space_group": "C2/m", "property": "band gap", "method": {"name": "HSE06, without phonons or spin–orbit coupling", "program": "dft", "known_error": "We have no test on such magnets, and in our tests on 44 magnetic insulators of 3d metals HSE06 missed the measured gap by 0.7 eV on average."}, "notes": ["The least direct gap is taken within one spin.", "Coordinates of k are in the reciprocal axes of the conventional cell.", "The remaining notes are on the crystal's structure and ground state.", "r²SCAN can choose the wrong magnetic order, or give one to a crystal that really has none."], "caution": "The crystal's structure or ground state is in some doubt; see the notes after the results.", "values": {"band_gap_eV": 2.73, "gap_type": "indirect", "valence_top_at": "Γ", "conduction_bottom_at": "zone-boundary point k = (1, 0, −0.5)", "least_direct_gap_eV": 2.81, "least_direct_gap_at": "zone-boundary point k = (1, 0, −0.5)", "sizes_of_the_largest_moments_within_atomic_spheres_μB": {"O": 0.41}}, "structure": {"cell": {"a": 10.177, "b": 5.876, "c": 7.486, "beta": 97.06}, "sites": [["K", "2a", 0, 0, 0], ["K", "4i", 0.3307, 0, 0.3188], ["Ca", "2c", 0, 0, 0.5], ["As", "4i", 0.346, 0, 0.7624], ["O", "4i", 0.1795, 0, 0.7293], ["O", "4i", 0.3887, 0, 0.9918], ["O", "8j", 0.094, 0.266, 0.3287]], "relaxed_in": "r²SCAN", "starting_structure": "a calculated one, made by putting other elements into a structure from the Materials Project or the Crystallography Open Database and relaxing it with the learned potential PET-OMat"}, "ground_state": {"method": "r²SCAN", "program": "dft", "energy_above_hull_meV_per_atom": 40, "band_gap_eV": 1.44, "magnetic_order": "ferromagnetic", "kind_of_order_is_decided_in_this_method": false}, "notes_on_the_results": {"notes": ["Both edges belong to the minority spin.", "The remaining notes are on the crystal's structure and ground state.", "The magnetic order is undecided, since the lowest states are too close to rank with confidence.", "The gap depends on the order: in r²SCAN and on the same k-points, another state, with opposed spins and no net moment, has a gap that is 0.06 eV wider."]}, "run_times": {"this_property": ["HSE06 single point with band energies (14 atoms, 36 k-points, bands at 6 k-points, spin-polarised): 36 s on 16 vCPUs (Intel Xeon)."]}}